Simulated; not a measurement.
{"formula": "BaS2", "space_group": "C2/c", "property": "point defect", "of": {"defect": "S vacancy"}, "method": {"name": "DD-RSH-CAM supercell at one k-point, with the atoms held where r²SCAN+rVV10 left them after a search in PBEsol, and corrected for its size", "program": "VASP 6.6.1, with our DFT code for the band gap and the permittivities, and pydefect 0.10.1 for the correction", "known_error": "Seven anion vacancies' levels were 0.2 eV from measured ones on average."}, "notes": ["Charges from +2 to −4 were calculated, in a supercell of 48 atoms whose images lie 9.5 Å apart. There, at one mean-value k-point, away from Γ, VASP relaxed twelve defect structures with PBEsol, and then, with r²SCAN+rVV10, the best at each charge that the defect held. A relaxation stops, often at its first step in the second functional, once it is predicted to gain under 4 meV more in the first or 8 meV in the second, and that gain is counted. One that runs out of steps may have up to 50 meV left. The size correction (after Kumagai and Oba) uses a static permittivity of 8.1 to 10.0 by axis.", "The remaining notes are on the crystal's structure and ground state.", "The gap in r²SCAN+rVV10 is typically 20 to 30% too narrow, by our tests."], "caution": "Some of these results are doubtful; see the notes after them.", "values": {"host_band_gap_eV": 3.47, "stable_charges": null, "transition_levels": [{"charges": "0/-4", "above_valence_band_eV": 2.54, "below_conduction_band_eV": 0.93}]}, "structure": {"cell": {"a": 9.302, "b": 4.739, "c": 9.03, "beta": 118.32}, "sites": [["Ba", "4e", 0, 0.1437, 0.25], ["S", "8f", 0.1612, 0.353, 0.0221]], "relaxed_in": "r²SCAN+rVV10", "starting_structure": "a measured one from the Crystallography Open Database"}, "ground_state": {"method": "r²SCAN+rVV10", "program": "our DFT code", "energy_above_hull_meV_per_atom": 6, "magnetic_order": "none"}, "notes_on_the_results": {"notes": ["VASP then ran DD-RSH-CAM on five of the defect's structures and on the perfect cell, with the atoms held. Those are the states that were stable in r²SCAN or might become so, and the hybrid hasn't tested any other charge. The valence-band top is the perfect cell's highest level, moved by r²SCAN's step from its k-point to the true top, and the gap of 3.5 eV is DD-RSH-CAM's by our DFT code. DD-RSH-CAM's share of exact exchange falls from 100% at short range to 21% at long range, which is the inverse of the crystal's electronic permittivity, and is half way between at 0.4 Å.", "The study in r²SCAN has these doubts. A separate search, for the crystal's doping limits, found this defect lower, with a formation energy at the valence-band top of 11.01 eV at a charge of −5. So which charges are stable isn't settled, nor is any level or energy that this undercuts. The hybrid ran only on its structures, so a level beside a charge of −5 isn't settled here either.", "As the Fermi level rises through the gap, the defect's charge seems to go from 0 to −4. (0/−4) lies 2.54 eV above the valence-band top and 0.93 eV below the conduction-band bottom. It takes more than one electron at once (negative U), and there the charge −1 lies 0.31 eV higher, −2 lies 0.31 eV higher and −3 lies 0.52 eV higher. No positive state was found to be stable in the gap.", "Counting from the valence-band top, the study from r²SCAN+rVV10's energies, in HSE06's gap of 2.7 eV, has (0/−4) at 1.94 eV. That puts (0/−4) 0.77 eV below HSE06's conduction-band bottom.", "At a charge of 0, its nearest S (at first 2.11 Å away) moves about 0.65 Å inwards. At a charge of −4, its nearest S (at first 2.11 Å away) moves about 0.15 Å inwards.", "In the study in r²SCAN, the last electron at a charge of −4 is bound hardly more deeply, if at all, than one that traps itself in the perfect crystal, which gains 0.87 eV with its self-interaction avoided. So it may belong or pass to the host, and that charge may not be stable.", "The remaining notes are on the crystal's structure and ground state.", "Learned potentials relaxed some other structures of this formula and put them higher, and DFT didn't calculate them, so one may still be lower."]}, "run_times": {"this_property": ["Our DFT code, r²SCAN DFPT permittivity and Born charges with their ground state (6 atoms, 98 k-points, further k-points of its own for the field's response): 14 s on 16 vCPUs (AMD EPYC).", "Our DFT code, RPA@r²SCAN dielectric matrix at one q-point with its ground state (6 atoms, 3 k-points, 731 empty bands, 150 eV screening cutoff): 6 s on 16 vCPUs (AMD EPYC).", "Our DFT code, DD-RSH-CAM single point (6 atoms, 64 k-points): 39 s on 16 vCPUs (AMD EPYC).", "Our DFT code, DD-RSH-CAM's screened stand-in single point with band energies (6 atoms, 64 k-points, bands at 2 k-points): 39 s on 16 vCPUs (AMD EPYC).", "Our DFT code, r²SCAN single point, 2 runs (6 atoms): 5 s (64 k-points) and 9 s (240 k-points) on 4 vCPUs (AMD EPYC).", "Our DFT code, r²SCAN single point with band energies, 3 runs (6 atoms): from 6 s (64 k-points, bands at 20 k-points) to 10 s (64 k-points, bands at 103 k-points) on 4 vCPUs (AMD EPYC), summing to 23 s.", "Our DFT code, HSE06 single point with band energies (6 atoms, 64 k-points, bands at 2 k-points): 34 s on 16 vCPUs (AMD EPYC).", "Our DFT code, r²SCAN DFPT Γ-point phonons, permittivity and Born charges with their ground state (6 atoms, 98 k-points, further k-points of its own for the field's response): 12 s on 16 vCPUs (AMD EPYC).", "pydefect, finite-size charge corrections, 19 runs: 2 to 3 s each on 4 vCPUs (AMD EPYC), summing to 50 s.", "Its runs, timed or not, include those on the perfect crystal, and the semilocal search for the defect's structures."]}}